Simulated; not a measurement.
{"formula": "Cu2TiAl", "space_group": "Fm-3m", "property": "surface energy and work function", "of": {"face": "(1 1 1)", "terminations": ["Ti, with Cu at 0.86 Å beneath it as cut", "Cu, with Al at 0.86 Å beneath it as cut"]}, "method": {"name": "r²SCAN on a slab", "program": "dft", "known_error": "In our r²SCAN tests, work functions were 0.2 eV too low on average and up to 0.7 (37 faces of 16 crystals), and five elements' mean surface energies within 21% of measurement; compounds' are untested."}, "notes": ["The surface stress is rough: in our test on one face of a metal, it went from 0.8 to 1.9 N/m with the mesh and the thickness.", "The cut breaks 25.8 Cu–Ti (2.59 Å), 19.4 Cu–Cu (2.99 Å), 19.4 Ti–Al (2.99 Å) and 12.9 Cu–Al (2.59 Å) bonds per nm², for the two new faces together.", "The slab's two sides differ, so its energy and stress are their means, and any pair of numbers is in the order of the terminations.", "The slab is bare and stoichiometric. A learned potential (PET-OMat) chose its cut and starting positions, from which r²SCAN relaxed it, with its middle held. A reconstruction may have been missed, and no other thickness was tried."], "structure": {"cell": {"a": 5.98}, "sites": [["Cu", "8c", 0.25, 0.25, 0.25], ["Ti", "4a", 0, 0, 0], ["Al", "4b", 0.5, 0.5, 0.5]], "relaxed_in": "r²SCAN", "starting_structure": "a measured one from the Crystallography Open Database", "slab": {"atoms": 20, "thickness_A": 17.3, "surface_cell": {"a": 4.23, "b": 4.23, "gamma": 120.0}}}, "values": {"mean_surface_energy_J_per_m2": 2.08, "work_function_eV": [3.21, 3.61], "mean_tensile_surface_stress_averaged_over_directions_N_per_m": 1.7, "outer_atoms_move_out_from_slab_middle_A": [{"Ti": -0.19}, {"Cu": -0.21}]}, "ground_state": {"method": "r²SCAN", "program": "dft", "energy_above_hull_meV_per_atom": 0, "magnetic_order": "none"}, "notes_on_the_results": {"notes": ["Another cut of this face gives 2.1 J/m², as the mean of its two sides."]}, "run_times": {"this_property": ["The learned potential PET-OMat, first guess at the structure, which DFT may not use (4 atoms): 7 s on 4 vCPUs (Intel Xeon).", "The learned potential PET-OMat, screening and relaxations of candidate slabs, 3 runs (at most 112 atoms): from 22 s (1 face) to 50 s (7 faces) on 16 vCPUs, summing to 1.7 min.", "r²SCAN relaxation in a fixed cell (28 atoms, 63 k-points, cell with vacuum, 6 steps): 4 s on one H100 GPU.", "r²SCAN relaxation in a fixed cell, 2 runs (cell with vacuum, 5 steps): 38 s (20 atoms, 81 k-points) and 2.3 min (40 atoms, 45 k-points) on 16 vCPUs.", "r²SCAN relaxation in a fixed cell (20 atoms, 81 k-points, cell with vacuum, 5 steps): 36 s on 4 vCPUs (Intel Xeon 6975P-C).", "r²SCAN single point, 5 runs: from 33 s (4 atoms, 4,030 k-points) to 2.3 min (28 atoms, 130 k-points, cell with vacuum) on 4 vCPUs, summing to 4.8 min.", "r²SCAN single point, 3 runs: from 31 s (20 atoms, 169 k-points, cell with vacuum) to 1.9 min (40 atoms, 104 k-points, cell with vacuum) on 16 vCPUs (AMD EPYC), summing to 2.9 min.", "Together these used 2.4 vCPU-hours and 4 s of an H100.", "These runs were for 4 cuts of its faces together."]}}